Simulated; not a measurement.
{"formula": "CrB6H16", "space_group": "P-1", "property": "refractive index and optical absorption", "method": {"name": "r²SCAN+rVV10 by independent particles, moved to HSE06's gap, without excitons, local fields, phonons or spin–orbit coupling", "program": "dft", "known_error": "We have no test on magnets, and in our tests on 54 other crystals with direct gaps over 1.2 eV, it missed the refractive index measured below the gap by 3% on average."}, "notes": ["HSE06 can open a false gap in a magnetic chalcogenide, pnictide or intermetallic compound of V, Cr, Fe, Co or Ni that is really a metal, or make a real gap far too wide: in one of our tests three times the measured one.", "The onsets share the error of HSE06's gap. In our tests on 44 magnetic insulators of 3d metals, HSE06 missed the measured gap, mostly an edge of absorption, by 0.7 eV on average, and was usually too wide.", "Coordinates of k are in the reciprocal axes of the conventional cell.", "The remaining notes are on the crystal's structure and ground state.", "Without a U, the gap in r²SCAN+rVV10 of a compound with moments on an open d shell can be several times too narrow.", "r²SCAN+rVV10 can choose the wrong magnetic order, or give one to a crystal that really has none."], "caution": "Some of these results are doubtful; see the notes after them.", "values": {"refractive_index_at_long_wavelengths": 1.7, "electronic_permittivity": 2.9, "refractive_index_at_589_nm": 1.73, "refractive_index_at_589_nm_by_polarisation": {"at 28° from b": 1.69, "at 25° from a": 1.74, "at 26° from c": 1.77}, "birefringence_at_long_wavelengths": 0.074, "birefringence_at_589_nm": 0.081, "abbe_number": 33, "onset_of_direct_absorption_at_1_per_μm_eV": 3.46, "onset_above_band_gap_eV": 0.16, "onset_of_direct_absorption_at_10_per_μm_eV": 6.13, "direct_absorption_at_589_nm_per_μm": 0, "efficiency_of_an_ideal_solar_cell_0.5_μm_thick_by_direct_absorption_percent": 1.3}, "structure": {"cell": {"a": 4.301, "b": 5.537, "c": 8.679, "alpha": 103.4, "beta": 93.01, "gamma": 111.3}, "sites": [["Cr", "1a", 0, 0, 0], ["B", "2i", 0.1079, 0.8234, 0.6235], ["B", "2i", 0.2733, 0.7943, 0.8112], ["B", "2i", 0.3224, 0.1126, 0.7932], ["H", "2i", 0.078, 0.7007, 0.9036], ["H", "2i", 0.124, 0.6082, 0.6859], ["H", "2i", 0.1923, 0.2513, 0.4047], ["H", "2i", 0.1507, 0.2232, 0.872], ["H", "2i", 0.2003, 0.1072, 0.6565], ["H", "2i", 0.2579, 0.7937, 0.5133], ["H", "2i", 0.3913, 0.7322, 0.1872], ["H", "2i", 0.5324, 0.7627, 0.8387]], "relaxed_in": "r²SCAN+rVV10", "starting_structure": "a measured one from the Crystallography Open Database"}, "ground_state": {"method": "r²SCAN+rVV10", "program": "dft", "energy_above_hull_meV_per_atom": 37, "magnetic_order": "ferromagnetic", "kind_of_order_is_decided_in_this_method": false}, "notes_on_the_results": {"notes": ["Every transition is moved up by 2.05 eV, which makes the least direct gap 3.46 eV, as in HSE06. The band gap in HSE06 is 3.30 eV, and without phonons nothing is absorbed between the two.", "The transition across r²SCAN+rVV10's least direct gap, at a point near k = (0.21, −0.42, 0.26), is weak: its Kane energy 2|p|²/m is 0.10 eV, as a mean over polarisations. No transition at that point up to 3.0 eV higher has a mean Kane energy of 1 eV.", "Some polarisation reaches 1 per μm at 3.46 eV, but from 5.21 to 5.96 eV none does, and only at 6.02 eV do they all. The first polarisation lies at 12° from a and the last at 31° from c, 77° apart. In between, the strongest absorption falls back to 0.00 per μm, at 4.10 eV.", "Up to 10 eV, the mean ε₂, smoothed by 0.1 eV, has peaks of 0.60 at 3.6 eV, 1.4 at 6.9 eV and 2.4 at 8.4 eV.", "The shift exceeds the gap that it corrects, so the strength of the absorption near the edge is uncertain. Where that absorption is strong, the index is uncertain too, even at long wavelengths. In a magnet one shift for all transitions is crude, and those within an ion's own shell, which colour many such crystals, are missing. Local fields would lower the index and the absorption most for light polarised perpendicular to its chains.", "A weaker band lies below the main absorption, and the onset at 1 per μm may be either's.", "The remaining notes are on the crystal's structure and ground state.", "Its volume ends 7% smaller than in the measured structure from which it began. The calculation leaves out thermal and zero-point expansion.", "The magnetic order is undecided, since the lowest states are too close to rank with confidence."]}, "run_times": {"this_property": ["HSE06 single point with band energies (23 atoms, 48 k-points, bands at 1 k-point, spin-polarised): 23 s on 16 vCPUs (AMD EPYC).", "r²SCAN+rVV10 single point with independent-particle optics (23 atoms, 252 k-points, 81 bands, k·p interpolation between the k-points, spin-polarised): 42 s on 16 vCPUs (AMD EPYC).", "r²SCAN+rVV10 single point with independent-particle optics (23 atoms, 252 k-points, 1 k-point for the optics, 33 empty bands, spin-polarised): 34 s on 16 vCPUs (AMD EPYC).", "Together these used 26 vCPU-minutes."]}}